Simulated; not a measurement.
{"material": "amorphous SiO₂/largely crystalline HfO₂ with an oxide layer of 75% Ce and 25% Ga", "family": "dipole layers between amorphous silica and largely crystalline hafnia", "design": {"dopant": "Ce", "codopant": "Ga", "share": 25}, "added_cations_1e14_per_cm2": {"Ce": 5.44, "Ga": 1.81}, "method": "Learned potentials made this structure. NEP89 quenched the two films, and PET-MAD relaxed them, and then, with every mass set to 25 u, melted the middle of the stack at 5000 K, held it at 3200 K for 4.5 ps, cooled it to 1400 K in 9 ps and then to 100 K, and relaxed it. r²SCAN at 500 eV (PAW, Γ point, dipole correction) then relaxed it for up to 12 steps, towards 0.12 eV/Å. Atoms tagged 0 stayed where the potentials put them, and those tagged 2 moved as one body. The undoped stacks' and crystalline oxides' values were calculated beforehand in the DFT code, with the same PAW files. A threshold shift is the vacuum step of a blank, which is the same stack with a layer of HfO₂, less this stack's.", "check_against_measurements": "This method missed its check: for six elements, differences between mean shifts were 0.32 V off, where 0.25 was allowed and predicting no change gives 0.44. That supports a large change's direction, and not its size. The other quantities are unchecked. No measured shift was compared for Ce. No measured shift was compared for Ga.", "limits": "There is no silicon channel, gate metal or fixed charge, and the layer was put at the interface by hand. The potentials have no explicit long-range electrostatics. PET-MAD's energies favour large dipoles more than r²SCAN's do, so it probably exaggerates differences between layers. The slab's free faces can set its gap. The melt's height is fixed by an assumed volume for each oxide, which the added thickness mostly repeats.", "note": "This is one small glass. Its step scatters from glass to glass by 0.6 to 1.2 V, depending on the layer, so only the mean of many is a prediction. A state's shares are as the DFT code divides it among the atoms, and another division would give other shares.", "zero_of_the_shifts": "The blank only adds HfO₂ to HfO₂, which should shift nothing, yet its vacuum step lies 0.26 ± 0.05 V from that of the stack with no layer, for an unknown cause. So the zero of these shifts is unsure by about that much, and those from the blank were mostly more negative than the measured ones.", "threshold_shift_of_all_cells_V": {"mean": -0.463, "standard_error": 0.065, "cells": 123, "mean_from_the_stack_with_no_layer": -0.201}, "r2SCAN": {"vacuum_step_hafnia_less_silica_eV": -1.705, "slab_gap_eV": 1.634, "highest_filled_state_shares": {"O": 0.93, "Si": 0.02, "Hf": 0.01, "Ce": 0.05, "Ga": 0.0}, "lowest_empty_state_shares": {"O": 0.04, "Si": 0.0, "Hf": 0.0, "Ce": 0.96, "Ga": 0.0}, "threshold_shift_V": 0.689, "largest_force_left_eV_per_angstrom": 0.101, "dopants": {"Ce": {"effective_coordination_number": 4.78, "oxygen_bond_angstrom": 2.215, "share_of_its_oxygens_on_Si": 0.65, "share_of_its_oxygens_on_Hf": 0.35}, "Ga": {"effective_coordination_number": 4.44, "oxygen_bond_angstrom": 1.887, "share_of_its_oxygens_on_Si": 0.11, "share_of_its_oxygens_on_Hf": 0.78}}, "Si_O_Si_bridges": 37, "oxygens_on_one_Si": 22, "O_O_bonds": 0}, "structure_from_the_learned_potentials": {"cell_angstrom": [10.5, 10.5, 29.0], "elements": "O Si O O O Si Si Si Si O O Si O O O O Si O O O O O O Si O Si O O O O O Si O O O O Si O O Si O O Si O Si Si O O O Si Si Si Si O Si Si O Si O O O Si Si O O O O O O O O O O Hf O O O Hf Hf Hf O O O Hf O O O O Hf Hf Hf Hf O Hf Hf O O O O O Hf Hf O O O Hf Hf Hf O O O O O O O Hf O O O O O O O Hf O O Hf Hf Hf O O Hf O O O O Hf O O O O O O Hf O O O O O O O O O O Ce Ce Ce Ga O O Ce O O Ga Ce Ce O", "tags": "10011101111111000001100011010111011110101011100001010001110100000111000122221112212121111111212211222121222122221112111221121212211122112211221211111111111111111111111", "positions_angstrom": [[5.054, 6.578, 10.675], [4.524, 10.298, 5.681], [1.972, 4.996, 6.227], [3.309, 0.062, 9.599], [2.414, 2.604, 9.836], [2.716, 1.497, 13.42], [3.104, 3.962, 6.797], [6.365, 6.135, 16.639], [6.166, 7.606, 9.931], [9.614, 6.628, 10.373], [8.583, 7.029, 12.905], [8.812, 0.185, 15.917], [9.989, 4.041, 15.221], [7.015, 4.776, 10.638], [4.598, 0.019, 7.319], [3.506, 0.895, 5.018], [0.924, 6.164, 6.692], [7.426, 4.479, 6.074], [9.435, 8.549, 8.391], [9.416, 4.75, 12.414], [7.113, 8.306, 10.988], [1.912, 10.171, 6.623], [0.801, 6.593, 8.261], [9.848, 1.529, 6.025], [9.575, 9.67, 12.008], [3.528, 6.029, 16.453], [3.828, 8.836, 5.457], [6.798, 6.434, 18.165], [4.62, 3.964, 6.13], [3.038, 1.044, 11.912], [2.275, 5.27, 10.593], [10.427, 7.552, 9.273], [3.237, 8.404, 7.975], [1.589, 2.651, 13.419], [0.68, 6.852, 12.528], [6.013, 7.748, 13.825], [2.377, 1.096, 10.443], [7.57, 10.186, 7.274], [4.706, 9.664, 15.198], [2.565, 8.672, 6.501], [1.083, 8.318, 10.096], [9.697, 3.078, 6.432], [5.482, 5.041, 11.203], [5.58, 4.994, 12.792], [5.022, 8.1, 15.011], [2.15, 1.126, 5.901], [9.974, 0.565, 7.338], [9.91, 5.659, 6.308], [6.497, 2.114, 6.661], [3.064, 4.095, 9.82], [7.138, 0.727, 6.091], [9.821, 0.415, 10.986], [8.919, 4.444, 6.78], [8.658, 4.427, 8.398], [4.135, 9.626, 8.604], [7.276, 5.042, 9.048], [5.343, 8.832, 9.284], [9.754, 6.306, 11.991], [6.092, 4.233, 8.276], [0.856, 0.582, 10.456], [2.488, 2.455, 6.797], [8.942, 10.105, 8.156], [6.124, 3.7, 6.733], [1.508, 7.546, 6.018], [8.492, 1.073, 5.246], [6.974, 6.649, 8.865], [8.858, 0.245, 9.655], [9.961, 0.449, 14.802], [3.309, 4.565, 8.262], [6.03, 0.002, 5.145], [0.724, 1.404, 5.168], [4.493, 3.947, 10.59], [3.641, 2.804, 22.164], [5.391, 3.92, 22.446], [0.144, 5.33, 21.964], [5.384, 5.291, 23.914], [1.746, 4.246, 20.29], [7.148, 0.198, 19.924], [7.145, 5.27, 19.835], [7.144, 1.337, 23.555], [7.141, 0.081, 21.973], [0.422, 2.2, 18.552], [1.89, 0.041, 23.927], [5.207, 2.866, 18.147], [7.138, 8.055, 22.156], [8.705, 1.512, 19.661], [0.288, 7.004, 15.362], [5.824, 7.704, 16.442], [1.896, 8.345, 18.481], [3.653, 0.292, 19.879], [0.045, 5.702, 19.702], [6.119, 1.455, 14.442], [3.629, 5.331, 21.964], [9.051, 2.967, 18.186], [8.894, 3.919, 22.448], [8.888, 5.294, 23.916], [2.13, 9.39, 20.263], [5.226, 6.761, 20.061], [8.896, 0.042, 23.925], [5.391, 0.042, 23.928], [5.388, 9.172, 22.456], [3.575, 5.539, 19.871], [3.638, 0.08, 21.971], [0.287, 9.738, 18.587], [0.143, 2.804, 22.166], [3.634, 6.582, 23.549], [1.891, 3.922, 22.452], [0.127, 0.645, 19.941], [0.143, 0.082, 21.968], [0.137, 8.056, 22.159], [5.395, 2.484, 23.975], [1.883, 7.735, 23.979], [8.774, 6.762, 19.793], [3.581, 6.86, 17.925], [5.555, 1.421, 19.526], [3.642, 1.335, 23.555], [3.703, 7.111, 15.224], [5.366, 9.474, 20.355], [5.403, 4.196, 20.295], [1.894, 2.484, 23.982], [5.389, 7.732, 23.977], [8.935, 9.545, 20.326], [3.299, 1.568, 18.206], [7.136, 6.585, 23.544], [9.455, 1.758, 11.828], [7.134, 5.33, 21.96], [5.411, 8.14, 18.66], [8.889, 9.172, 22.451], [0.143, 1.333, 23.555], [10.211, 4.708, 17.906], [1.982, 9.114, 16.509], [9.138, 8.483, 18.509], [7.145, 2.805, 22.161], [8.884, 7.734, 23.976], [6.277, 0.342, 12.793], [1.998, 1.452, 20.374], [1.887, 9.172, 22.452], [3.636, 8.055, 22.165], [7.092, 3.754, 18.292], [3.536, 4.03, 18.492], [1.888, 5.292, 23.926], [8.892, 2.485, 23.982], [8.926, 4.2, 20.2], [0.137, 6.586, 23.549], [9.053, 9.259, 16.663], [7.117, 9.243, 18.523], [5.0, 5.202, 16.515], [1.916, 6.729, 19.896], [3.856, 9.454, 18.288], [0.206, 7.218, 18.188], [7.539, 5.658, 15.722], [7.408, 0.025, 15.093], [5.401, 1.819, 16.496], [2.211, 5.166, 16.33], [9.966, 2.598, 13.701], [0.989, 8.614, 14.405], [2.478, 7.297, 11.316], [0.372, 5.336, 16.169], [8.677, 1.519, 16.88], [2.131, 0.268, 14.362], [7.539, 9.204, 12.845], [2.637, 8.446, 12.985], [4.081, 1.838, 14.236], [2.088, 2.852, 19.064], [7.543, 5.118, 13.635], [3.32, 0.362, 16.23], [7.413, 2.92, 14.052]]}, "structure_after_r2SCAN": {"cell_angstrom": [10.5, 10.5, 29.0], "elements": "O Si O O O Si Si Si Si O O Si O O O O Si O O O O O O Si O Si O O O O O Si O O O O Si O O Si O O Si O Si Si O O O Si Si Si Si O Si Si O Si O O O Si Si O O O O O O O O O O Hf O O O Hf Hf Hf O O O Hf O O O O Hf Hf Hf Hf O Hf Hf O O O O O Hf Hf O O O Hf Hf Hf O O O O O O O Hf O O O O O O O Hf O O Hf Hf Hf O O Hf O O O O Hf O O O O O O Hf O O O O O O O O O O Ce Ce Ce Ga O O Ce O O Ga Ce Ce O", "tags": "10011101111111000001100011010111011110101011100001010001110100000111000122221112212121111111212211222121222122221112111221121212211122112211221211111111111111111111111", "positions_angstrom": [[5.07, 6.55, 10.622], [4.524, 10.298, 5.681], [1.972, 4.996, 6.227], [3.347, 0.094, 9.592], [2.383, 2.661, 9.817], [2.907, 1.678, 13.364], [3.104, 3.962, 6.797], [6.833, 6.366, 16.502], [6.184, 7.585, 9.892], [9.72, 6.654, 10.393], [8.77, 7.18, 12.867], [9.134, 0.279, 15.676], [10.346, 3.82, 15.672], [7.031, 4.795, 10.638], [4.598, 0.019, 7.319], [3.506, 0.895, 5.018], [0.924, 6.164, 6.692], [7.426, 4.479, 6.074], [9.435, 8.549, 8.391], [9.617, 4.888, 12.514], [7.154, 8.236, 10.945], [1.912, 10.171, 6.623], [0.801, 6.593, 8.261], [9.848, 1.529, 6.025], [9.669, 9.753, 11.913], [3.955, 6.1, 16.348], [3.828, 8.836, 5.457], [7.332, 6.712, 17.988], [4.62, 3.964, 6.13], [3.063, 1.124, 11.866], [2.355, 5.343, 10.605], [10.473, 7.586, 9.259], [3.237, 8.404, 7.975], [1.794, 2.85, 13.398], [0.858, 6.994, 12.51], [6.267, 7.705, 13.697], [2.407, 1.15, 10.395], [7.57, 10.186, 7.274], [5.027, 9.769, 14.935], [2.565, 8.672, 6.501], [1.142, 8.375, 10.039], [9.697, 3.078, 6.432], [5.472, 5.018, 11.166], [5.555, 5.002, 12.757], [5.314, 8.194, 14.874], [2.15, 1.126, 5.901], [9.974, 0.565, 7.338], [9.91, 5.659, 6.308], [6.497, 2.114, 6.661], [3.065, 4.132, 9.815], [7.138, 0.727, 6.091], [9.888, 0.509, 10.91], [8.919, 4.444, 6.78], [8.658, 4.427, 8.398], [4.135, 9.626, 8.604], [7.279, 5.039, 9.028], [5.315, 8.814, 9.315], [9.942, 6.424, 12.006], [6.092, 4.233, 8.276], [0.903, 0.606, 10.342], [2.488, 2.455, 6.797], [8.942, 10.105, 8.156], [6.124, 3.7, 6.733], [1.508, 7.546, 6.018], [8.492, 1.073, 5.246], [6.983, 6.639, 8.816], [8.86, 0.296, 9.637], [10.22, 0.605, 14.51], [3.309, 4.565, 8.262], [6.03, 0.002, 5.145], [0.724, 1.404, 5.168], [4.505, 3.91, 10.56], [4.191, 3.156, 21.97], [5.942, 4.272, 22.252], [0.695, 5.682, 21.77], [5.935, 5.643, 23.72], [2.281, 4.539, 20.09], [7.725, 0.544, 19.71], [7.758, 5.515, 19.642], [7.694, 1.689, 23.361], [7.692, 0.432, 21.779], [0.974, 2.44, 18.265], [2.44, 0.393, 23.733], [5.779, 3.146, 17.901], [7.689, 8.406, 21.962], [9.263, 1.815, 19.375], [0.737, 6.968, 15.303], [6.198, 7.901, 16.285], [2.408, 8.577, 18.359], [4.182, 0.586, 19.675], [0.582, 6.001, 19.595], [6.422, 1.645, 14.244], [4.18, 5.683, 21.77], [9.648, 3.188, 17.673], [9.445, 4.271, 22.254], [9.438, 5.646, 23.722], [2.633, 9.725, 20.074], [5.688, 7.11, 19.861], [9.447, 0.393, 23.731], [5.942, 0.394, 23.734], [5.939, 9.524, 22.262], [4.113, 5.82, 19.681], [4.188, 0.432, 21.778], [0.79, 10.014, 18.356], [0.694, 3.156, 21.972], [4.185, 6.934, 23.355], [2.442, 4.273, 22.258], [0.65, 0.938, 19.711], [0.693, 0.434, 21.774], [0.688, 8.408, 21.965], [5.945, 2.836, 23.781], [2.434, 8.086, 23.785], [9.278, 7.079, 19.615], [3.97, 6.992, 17.758], [6.094, 1.714, 19.281], [4.193, 1.687, 23.361], [4.048, 7.175, 15.114], [5.915, 9.804, 20.155], [5.976, 4.531, 20.095], [2.444, 2.836, 23.788], [5.94, 8.084, 23.783], [9.48, 9.861, 20.131], [3.793, 1.781, 17.987], [7.687, 6.936, 23.35], [9.616, 1.864, 11.77], [7.684, 5.682, 21.766], [5.964, 8.456, 18.492], [9.44, 9.524, 22.258], [0.694, 1.685, 23.362], [10.774, 4.985, 17.865], [2.427, 9.236, 16.357], [9.657, 8.746, 18.32], [7.696, 3.157, 21.967], [9.435, 8.086, 23.782], [6.553, 0.561, 12.597], [2.527, 1.768, 20.169], [2.438, 9.524, 22.258], [4.187, 8.407, 21.971], [7.688, 3.99, 18.051], [4.1, 4.237, 18.353], [2.438, 5.644, 23.732], [9.443, 2.837, 23.788], [9.474, 4.535, 20.108], [0.688, 6.938, 23.355], [9.539, 9.346, 16.352], [7.666, 9.555, 18.318], [5.496, 5.37, 16.412], [2.459, 7.036, 19.804], [4.36, 9.677, 18.1], [0.728, 7.49, 18.079], [7.943, 5.878, 15.506], [7.689, 0.165, 14.911], [5.827, 2.046, 16.267], [2.72, 5.119, 16.179], [10.153, 2.758, 13.619], [1.255, 8.737, 14.435], [2.593, 7.418, 11.251], [0.873, 5.333, 16.102], [9.05, 1.54, 16.7], [2.375, 0.494, 14.379], [7.68, 9.319, 12.703], [2.8, 8.59, 12.943], [4.353, 1.989, 14.06], [2.603, 3.135, 18.849], [7.552, 5.37, 13.451], [3.725, 0.541, 16.085], [7.703, 3.142, 13.934]]}, "run_times": ["melt and quench of 2 cells with the learned potential PET-MAD, 64 runs (167 atoms): 2,063 to 5,001 s each on 4 vCPUs (AMD EPYC, Intel Xeon).", "r²SCAN relaxation, 128 runs (167 atoms): 434 to 13,799 s each on 16 vCPUs (AMD EPYC, Intel Xeon).", "HSE06 single point, 4 runs (167 atoms): 563 to 1,136 s each on 16 vCPUs (AMD EPYC, Intel Xeon)."]}